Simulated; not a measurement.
{"formula": "SrSiF6", "space_group": "R-3m", "property": "Seebeck coefficient against doping and temperature", "of": {"carriers": "electrons"}, "method": {"name": "Boltzmann equation at a constant relaxation time, on r²SCAN's bands with spin–orbit coupling", "program": "The DFT code and BoltzTraP2 26.3.1", "known_error": "In our only tests with gaps over 1 eV in r²SCAN, on three oxides and TiCoSb, whose gaps reach 2.2 eV, it fell short of all 14 measured coefficients, typically by a third."}, "notes": ["BoltzTraP2 interpolated the bands from 86 k-points that symmetry leaves distinct, and misses further points near the edges by about 1 meV.", "Each mass is that of one parabolic band with as many electrons and the same conductivity or Seebeck coefficient.", "The values without an axis are for grains of all orientations side by side.", "While one sign of carrier conducts, the coefficient depends on how the relaxation time changes with energy, and not on its length. The second set of values has scattering in proportion to the density of states, which in doped crystals missed measurements by more, nearly always falling short, and sometimes had the wrong sign.", "The highest power factor is sought among the dopings of 10¹⁷ to 10²¹ per cm³ that give the coefficient the carriers' own sign, and leave the Fermi level within 0.5 eV of the gap.", "Doping only moves the Fermi level in the static crystal's bands, which is crude at 10²¹ per cm³. Phonon drag and polarons are left out, and whether the crystal can be so doped or so heated isn't calculated.", "The remaining notes are on the crystal's structure and ground state.", "The gap of a halide in r²SCAN is typically 25 to 35% too narrow, by our tests."], "caution": "Some of these results are doubtful; see the notes after them.", "values": {"net_doping_per_cm3": [1e+18, 1e+19, 1e+20, 1e+21], "seebeck_coefficient_microvolt_per_K": {"300 K": [-407, -216, -70, null], "600 K": [-497, -302, -126, null], "900 K": [-550, -353, -168, null]}, "seebeck_coefficient_with_scattering_by_density_of_states_microvolt_per_K": {"300 K": [-358, -174, -47, null], "600 K": [-450, -256, -91, null], "900 K": [-502, -306, -127, null]}, "seebeck_coefficient_by_axis_microvolt_per_K": {"a": {"300 K": [-407, -216, -70, null], "600 K": [-497, -302, -126, null], "900 K": [-550, -353, -168, null]}, "c": {"300 K": [-408, -216, -70, null], "600 K": [-497, -302, -126, null], "900 K": [-550, -353, -168, null]}}, "conductivity_over_relaxation_time_1e18_per_ohm_m_s": {"300 K": [0.054, 0.54, 5.3, null], "600 K": [0.053, 0.53, 5.2, null], "900 K": [0.052, 0.52, 5.1, null]}, "conductivity_over_relaxation_time_by_axis_1e18_per_ohm_m_s": {"a": {"300 K": [0.054, 0.54, 5.3, null], "600 K": [0.053, 0.53, 5.2, null], "900 K": [0.052, 0.52, 5.1, null]}, "c": {"300 K": [0.054, 0.54, 5.3, null], "600 K": [0.053, 0.53, 5.2, null], "900 K": [0.052, 0.52, 5.1, null]}}, "fermi_level_above_the_conduction_band_bottom_eV": {"300 K": [-0.06, 0.01, 0.15, null], "600 K": [-0.17, -0.04, 0.13, null], "900 K": [-0.3, -0.12, 0.11, null]}, "conductivity_mass_in_electron_masses": {"300 K": [0.52, 0.52, 0.53, null], "600 K": [0.53, 0.53, 0.54, null], "900 K": [0.54, 0.54, 0.55, null]}, "seebeck_mass_in_electron_masses": {"300 K": [0.51, 0.51, 0.52, null], "600 K": [0.52, 0.52, 0.52, null], "900 K": [0.52, 0.52, 0.52, null]}, "highest_power_factor_over_relaxation_time_1e10_W_per_m_K2_s": {"300 K": 3.0, "600 K": 8.3, "900 K": 15}, "doping_at_that_power_factor_per_cm3": {"300 K": 3e+19, "600 K": 9e+19, "900 K": 2e+20}, "seebeck_coefficient_at_that_power_factor_microvolt_per_K": {"300 K": -130, "600 K": -131, "900 K": -134}, "gap_of_these_bands_eV": 8.69}, "structure": {"cell": {"a": 6.968, "c": 6.643}, "sites": [["Sr", "3a", 0, 0, 0], ["Si", "3b", 0, 0, 0.5], ["F", "18h", 0.1129, 0.8871, 0.651]], "relaxed_in": "r²SCAN", "starting_structure": "a calculated one, made by putting other elements into a structure from the Materials Project or the Crystallography Open Database and relaxing it with the learned potential PET-OMat"}, "ground_state": {"method": "r²SCAN", "program": "dft", "energy_above_hull_meV_per_atom": 0, "magnetic_order": "none"}, "notes_on_the_results": {"notes": ["The bands have a gap of 8.69 eV, against a gap of 8.69 eV without spin–orbit coupling.", "Within 0.3 eV of their bottom, the conduction bands have minima at Γ (one valley).", "A null Seebeck coefficient at one doping is where the Fermi level would lie over 0.5 eV beyond the gap, which wasn't calculated.", "The remaining notes are on the crystal's structure and ground state.", "Learned potentials relaxed some other structures of this formula and put them higher, and DFT didn't calculate them, so one may still be lower."]}, "run_times": {"this_property": ["r²SCAN+SOC single point with band energies, 2 runs (8 atoms, 5×5×5 k-mesh): 6 s (bands at 42 k-points) and 7 s (bands at 65 k-points) on 16 vCPUs (AMD EPYC).", "r²SCAN+SOC single point with band energies (8 atoms, 5×5×5 k-mesh, bands at 3 k-points): 7 s on 4 vCPUs (AMD EPYC).", "BoltzTraP2, band interpolation and Boltzmann transport (8 atoms, 6 bands, 86 irreducible k-points): 7 s on 4 vCPUs (AMD EPYC).", "BoltzTraP2, band interpolation and search for valleys (8 atoms, 6 bands, 86 irreducible k-points): 3 s on 4 vCPUs (AMD EPYC).", "Together these used 4.6 vCPU-minutes."]}}